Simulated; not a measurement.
{"formula": "Os2OCl8", "space_group": "C2/m", "property": "refractive index and optical absorption", "method": {"name": "r²SCAN+rVV10 by independent particles, moved to HSE06's gap, without excitons, local fields, phonons or spin–orbit coupling", "program": "dft", "known_error": "We have no test on magnets, and in our tests on 54 other crystals with direct gaps over 1.2 eV, it missed the refractive index measured below the gap by 3% on average."}, "notes": ["Spin–orbit coupling, which is left out, may change the gap and this spectrum.", "The onsets share the error of HSE06's gap. In our one test on a magnet of a 4d or 5d metal HSE06's gap was about 2 eV wider than the measured one, and in 44 magnetic insulators of 3d metals it missed by 0.7 eV on average.", "The remaining notes are on the crystal's structure and ground state.", "Without a U, the gap in r²SCAN+rVV10 of a compound with moments on an open d shell can be several times too narrow.", "The magnetic orders were compared without spin–orbit coupling, which is strong on Os, and can change which is lowest.", "r²SCAN+rVV10 can choose the wrong magnetic order, or give one to a crystal that really has none."], "caution": "Some of these results are doubtful; see the notes after them.", "structure": {"cell": {"a": 10.631, "b": 7.848, "c": 6.565, "beta": 96.78}, "sites": [["Os", "4i", 0.0748, 0, 0.2636], ["O", "2a", 0, 0, 0], ["Cl", "4i", 0.1382, 0, 0.6261], ["Cl", "4i", 0.2775, 0, 0.2006], ["Cl", "8j", 0.0721, 0.2906, 0.2797]], "relaxed_in": "r²SCAN+rVV10", "starting_structure": "a calculated one from the Alexandria database"}, "values": {"refractive_index_at_long_wavelengths": 2.43, "electronic_permittivity": 5.92, "refractive_index_at_589_nm": 3.13, "refractive_index_at_589_nm_by_polarisation": {"at 29° from a": 2.64, "along b": 2.96, "at 36° from c": 3.71}, "birefringence_at_long_wavelengths": 0.319, "birefringence_at_589_nm": 1.071, "abbe_number": null, "onset_of_direct_absorption_at_1_per_μm_eV": 1.82, "onset_above_band_gap_eV": 0.13, "onset_of_direct_absorption_at_10_per_μm_eV": 2.26, "direct_absorption_at_589_nm_per_μm": 3.7, "efficiency_of_an_ideal_solar_cell_0.5_μm_thick_by_direct_absorption_percent": 23.3}, "ground_state": {"method": "r²SCAN+rVV10", "program": "dft", "energy_above_hull_meV_per_atom": 25, "magnetic_order": "antiferromagnetic"}, "notes_on_the_results": {"notes": ["Every transition is moved up by 0.98 eV, which makes the least direct gap 1.82 eV, as in HSE06. The band gap in HSE06 is 1.69 eV, and without phonons nothing is absorbed between the two.", "The transition across r²SCAN+rVV10's least direct gap is weak: its Kane energy 2|p|²/m is 0.02 eV, as a mean over polarisations. No transition at that point up to 3.0 eV higher has a mean Kane energy of 1 eV.", "Some polarisation reaches 1 per μm at 1.82 eV, and at 2.02 eV all of them do, a spread of 0.20 eV. The first polarisation lies at 34° from c and the last along b, 90° apart.", "Up to 9 eV, the mean ε₂, smoothed by 0.1 eV, has 5 peaks, of which the lowest in energy and the most prominent are 8.0 at 2.6 eV, 3.3 at 5.5 eV, 3.5 at 6.5 eV and 4.3 at 7.2 eV.", "Light of 589 nm lies above the direct gap, so the index there is the real part of a complex one, which we haven't tested and which can change fast with the wavelength. The mean index rises by 0.2981 from 656 to 486 nm, for an Abbe number of 7.2, which doesn't count, since the crystal absorbs at or near those wavelengths.", "Sunlight (AM1.5G) offers 22.7 mA/cm² above the band gap of 1.69 eV, of which a film 500 nm thick on a mirror, with no reflection at its front, absorbs 18.3 by direct transitions. With only the radiative loss of a perfect absorber with that gap, a film's efficiency would be 23.3%. That is as uncertain as the absorption near the edge.", "The shift exceeds the gap that it corrects, so the strength of the absorption near the edge is uncertain. Where that absorption is strong, the index is uncertain too, even at long wavelengths. In a magnet one shift for all transitions is crude, and those within an ion's own shell, which colour many such crystals, are missing. Local fields would lower the index and the absorption most for light polarised perpendicular to its chains. If p, d or f levels of Os form a band edge, spin–orbit coupling mixes them, which can brighten a weak or forbidden transition, though not one that parity forbids, and can shrink the spread between polarisations.", "The remaining notes are on the crystal's structure and ground state.", "Another structure of this formula, one from Alexandria in space group P-1, lies 12 meV per atom below the crystal."]}, "run_times": {"this_property": ["HSE06 single point with band energies (22 atoms, 16 k-points, bands at 3 k-points, spin-polarised): 50 s on 16 vCPUs (Intel Xeon).", "r²SCAN+rVV10 single point with independent-particle optics (22 atoms, 75 k-points, 213 bands, k·p interpolation between the k-points, spin-polarised): 1.7 min on 16 vCPUs (Intel Xeon).", "r²SCAN+rVV10 single point with independent-particle optics (22 atoms, 75 k-points, 1 k-point for the optics, 53 empty bands, spin-polarised): 77 s on 16 vCPUs (Intel Xeon).", "Together these used 61 vCPU-minutes."]}}